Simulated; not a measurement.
{"formula": "Y2CF2", "space_group": "P-3m1", "property": "band gap under pressure", "method": {"name": "r²SCAN, from cells of slightly less and more volume with the shape and atoms relaxed, at 0 K", "program": "dft", "known_error": "In our tests of r²SCAN on nine mostly stiff crystals without moments, the gap's dE/d ln V was on average 1.0 eV from the measured one and its dE/dP 7 meV per GPa, though a soft crystal's error per GPa can be many times that."}, "notes": ["The remaining notes are on the crystal's structure and ground state.", "The gap in r²SCAN is typically 20 to 30% too narrow, by our tests."], "caution": "Some of these results are doubtful; see the notes after them.", "structure": {"cell": {"a": 3.664, "c": 6.322}, "sites": [["Y", "2d", "1/3", "2/3", 0.2141], ["C", "1a", 0, 0, 0], ["F", "2d", "1/3", "2/3", 0.6127]], "relaxed_in": "r²SCAN", "starting_structure": "a calculated one from the Open Quantum Materials Database"}, "values": {"gap_slope_with_pressure_meV_per_GPa": -0.5, "gap_slope_with_log_volume_eV": 0.06, "least_direct_gap_slope_with_log_volume_eV": 0.44, "hydrostatic_bulk_modulus_GPa": 124}, "ground_state": {"method": "r²SCAN", "program": "dft", "energy_above_hull_meV_per_atom": 0, "band_gap_eV": 1.43, "magnetic_order": "none"}, "notes_on_the_results": {"notes": ["With 2% less and more volume (steps of 0.02 in ln V), and the shape and atoms relaxed, the pressure changes by +2.60 and −2.35 GPa, which is a bulk modulus of 124 GPa. Each 1% of volume changes a by 0.29% and c by 0.42%.", "The r²SCAN gap changes by −1 meV when squeezed and by +2 meV when stretched, so dE/d ln V is 0.06 eV and dE/dP is −0.5 meV per GPa.", "The least direct gap changes by −9 meV when squeezed and by +9 meV when stretched, so its dE/d ln V is 0.44 eV and its dE/dP is −3.6 meV per GPa.", "A slope of under 1 eV in the volume is within the method's error, so even its sign is unsure."]}, "run_times": {"this_property": ["r²SCAN relaxation in a fixed cell, 7 runs (5 atoms, 600 k-points): from 9 s (3 steps) to 11 s (4 steps) on 4 vCPUs (AMD EPYC), summing to 70 s.", "r²SCAN single point with band energies, 3 runs (5 atoms, bands at 38 k-points): from 4 s (144 k-points) to 5 s (196 k-points) on 4 vCPUs (AMD EPYC), summing to 14 s.", "Together these used 5.6 vCPU-minutes."]}}